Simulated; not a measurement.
{"formula": "CdSe", "space_group": "P6_3mc", "property": "the elastic constants, and the bulk, shear and Young's moduli", "method": {"name": "small strains, starting from the crystal as relaxed in vdW-DF2", "program": "VASP 6.6.1", "run_in": "vdW-DF2", "as_run": ["VASP strained the relaxed crystal, in vdW-DF2."], "in_general": "The cell is strained slightly along each independent direction, its atoms are relaxed, and the elastic constants are read from the stresses, in the ground state's own method and magnetic order. The moduli are Hill's means for a dense polycrystal at 0 K. They say how a perfect crystal gives at first, and nothing of when it yields or breaks. Our DFT code, VASP or ABINIT gives the forces and stresses, and our own scripts fit the constants to them. Outside our DFT code they also relax the atoms, and they correct VASP's stress for its cutoff."}, "notes": ["VASP strained the relaxed crystal, in vdW-DF2."], "values": {"bulk_modulus_in_GPa": 38, "shear_modulus_in_GPa": 12, "Young's_modulus_in_GPa": 34}, "structure": {"cell": {"a": 4.495, "c": 7.371}, "sites": [["Cd", "2b", "1/3", "2/3", 0], ["Se", "2b", "1/3", "2/3", 0.3745]], "relaxed_in": "vdW-DF2", "starting_structure": "a measured one from the Crystallography Open Database"}, "notes_on_the_results": {"notes": ["Elastic constants in GPa (atoms relaxed under strains of about 2%, x along a and y in the plane of a and b): C₁₁ = 55.1, C₁₂ = 31.4, C₁₃ = 25.4, C₃₃ = 63.8, C₄₄ = 10.5.", "A polycrystal, by Hill's mean: bulk modulus 37.6 GPa, shear modulus 12.4 GPa, Young's modulus 33.5 GPa, Poisson's ratio 0.35."]}, "run_times": {"this_calculation": ["The learned potential PET-OMat, finite-difference Hessian to precondition DFT's relaxation, 4 runs (4 atoms): 8 to 9 s each on 4 vCPUs (AMD EPYC), summing to 33 s.", "VASP, vdW-DF2 relaxation in a fixed cell for the elastic constants, 4 runs (4 atoms, 2,890 k-points): from 3.4 min (3 steps) to 14 min (4 steps) on 16 vCPUs (AMD EPYC), summing to 32 min.", "Together these used 8.5 vCPU-hours."]}}